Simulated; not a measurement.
{"formula": "Y4PTe2Se", "space_group": "P2/m", "property": "orbital make-up of the electronic states", "method": {"name": "r²SCAN+rVV10, with Löwdin's projections of the states", "program": "our DFT code", "known_error": "In our tests on 61 crystals, our DFT code and VASP agreed within 0.05 eV on a centre and 1 point on a share nine times in ten, but another choice of orbitals often changes a share by 10 to 60% of itself, and typically moves a centre by 0.1 eV, or by 0.3 for an early metal's d and 0.7 for a metal's p."}, "notes": ["Our DFT code projects the states on free atoms' orbitals, made orthogonal by Löwdin's method, and our own script averages over energy, so counts and shares are approximate.", "A shell's centre is the mean energy of the middle 80% of its filled states, over all its element's atoms, and its marks are the means around their 10% and 90% points. Its count includes its share of the bonds, so a formally empty shell has one too.", "Energies are from the Fermi level, and states are counted down to −17 eV. A shell may have gaps between its marks, so its centre is a mean and needn't be a level. Weight in a distant band can pull a mark far out, and the centre too.", "Densities of states are of both spins, and are converged to about 5%, except beside narrow peaks and in dips. Those at the Fermi level are averaged over about 0.1 eV, so beside a steep edge they take in its tail.", "The rest of the states lies in shells that aren't named, such as most elements' outer s, or in no orbital, as between the atoms. Most metals' empty p shells aren't projected on, so their neighbours' counts and shares take in part of that weight.", "The d shell of Y is wide enough to take in part of the neighbours' states, so its weight in the filled states and at the Fermi level can be too high.", "These states are calculated without spin–orbit coupling, which would split Se 4p and Te 5p."], "structure": {"cell": {"a": 7.185, "b": 4.135, "c": 7.395, "beta": 108.77}, "sites": [["Y", "2m", 0.2483, 0, 0.7853], ["Y", "2n", 0.2253, 0.5, 0.2105], ["P", "1a", 0, 0, 0], ["Te", "1f", 0, 0.5, 0.5], ["Te", "1g", 0.5, 0, 0.5], ["Se", "1e", 0.5, 0.5, 0]], "relaxed_in": "r²SCAN+rVV10", "starting_structure": "a calculated one from the Alexandria database"}, "values": {"filled_shells": {"Y 4d": {"electrons_per_atom": 2.2, "centre_eV": null, "lower_mark_eV": null, "upper_mark_eV": -0.4}, "P 3p": {"electrons_per_atom": 3.9, "centre_eV": -3.6, "lower_mark_eV": -4.8, "upper_mark_eV": -2.9}, "Te 5s": {"electrons_per_atom": 1.6, "centre_eV": -12.51, "lower_mark_eV": -12.9, "upper_mark_eV": -11.9}, "Te 5p": {"electrons_per_atom": 4.6, "centre_eV": -4.1, "lower_mark_eV": -5.5, "upper_mark_eV": -2.8}, "Se 4p": {"electrons_per_atom": 4.6, "centre_eV": -5.19, "lower_mark_eV": -6.0, "upper_mark_eV": -4.0}}, "states_at_the_fermi_level_per_eV_per_atom": 0.37, "mean_states_per_eV_per_atom_in_ranges_from_the_fermi_level": {"−1.5 to 0 eV": 0.25, "−0.3 to 0 eV": 0.34, "0 to 0.3 eV": 0.35, "0 to 1.5 eV": 0.55}, "shares_at_the_fermi_level_percent": {"Y 4d": 84, "Te 5p": 6, "P 3p": 2, "Se 4p": 2, "the rest": 7}, "states_at_the_fermi_level_per_eV_per_atom_of_its_element": {"Y 4d": 0.62, "P 3p": 0.048, "Te 5s": 0.004, "Te 5p": 0.081, "Se 4p": 0.047}}, "ground_state": {"method": "r²SCAN+rVV10", "program": "our DFT code", "energy_above_hull_meV_per_atom": 8, "magnetic_order": "none"}, "notes_on_the_results": {"notes": ["Part of Y 4d lies far down, among the s bands, which pull its lower mark down to −9.3 eV, and can pull its centre too, which comes out at −3.47 eV, so neither is given as a value.", "Within 1.5 eV of the Fermi level the density of states, per eV and atom and averaged over about 0.1 eV, is highest (0.90) at the upper end of that range. Within 1.5 eV of the Fermi level it is lowest (0.042) at the lower end of that range."]}, "run_times": {"this_property": ["Our DFT code, r²SCAN+rVV10 single point with density of states (8 atoms, 225 k-points, 1,600-point k-mesh for the density of states): 34 s on 16 vCPUs (AMD EPYC)."]}}